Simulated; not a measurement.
{"formula": "Co3TeO8", "space_group": "R-3m", "property": "plasma frequency and Fermi velocity", "method": {"name": "r²SCAN+U+rVV10 (U = 2.3 eV on Co)", "program": "The DFT code and BoltzTraP2 26.3.1", "known_error": "In our tests on 28 metals, its plasma frequencies missed the measured ones by 13% in the median and were mostly too high, most of all in the magnets Fe and FeSn, at 1.7 and 2.6 times the measured."}, "notes": ["BoltzTraP2 interpolated the bands from 10425 irreducible k-points. The sums over the Fermi surface are at 300 K, without spin–orbit coupling. The plasma frequency is Drude's, unscreened. All electrons are taken to have one mean free path λ, which isn't calculated. Correlations that make electrons heavier are left out.", "These figures depend on the U, and this method can leave a real Mott insulator metallic.", "These are the figures of the magnetic order that is given, and can change much with that order.", "The remaining notes are on the crystal's structure and ground state.", "r²SCAN+U+rVV10 can choose the wrong magnetic order, or give one to a crystal that really has none."], "caution": "Some of these results are doubtful; see the notes after them.", "structure": {"cell": {"a": 5.757, "c": 13.259}, "sites": [["Co", "9d", 0.5, 0, 0.5], ["Te", "3b", 0, 0, 0.5], ["O", "6c", 0, 0, 0.231], ["O", "18h", 0.1651, 0.8349, 0.0928]], "relaxed_in": "r²SCAN+U+rVV10 (U = 2.3 eV on Co)", "starting_structure": "a calculated one from the Materials Project"}, "values": {"plasma_frequency_eV": 0.41, "rms_fermi_velocity_1e5_m_per_s": 1.69, "resistivity_times_mean_free_path_1e-16_ohm_m2": 517, "lowest_plasma_frequency_eV": 0.03, "highest_plasma_frequency_eV": 0.5, "resistivity_times_mean_free_path_along_best_axis_1e-16_ohm_m2": 346, "resistivity_times_mean_free_path_along_worst_axis_1e-16_ohm_m2": null, "spin_polarisation_of_current_percent": -100}, "ground_state": {"method": "r²SCAN+U+rVV10", "program": "dft", "energy_above_hull_meV_per_atom": 144, "magnetic_order": "ferromagnetic"}, "notes_on_the_results": {"notes": ["The plasma frequency is 0.50 eV in the ab plane and 0.03 along c, with a root mean square of 0.41.", "The resistivity times λ is 346 × 10⁻¹⁶ Ω m² in the ab plane and 63000 along c, with a harmonic mean of 517. A product of over 999 isn't given as a value, since it is only rough, and the k-mesh's noise can make it far too low.", "The mean plasma frequency is 0.00 eV for the majority spin and 0.41 eV for the minority spin, which add in squares. In these sums the two spins have 0.00 and 0.02 states per eV and atom. With one relaxation time, the current's spin polarisation is 100%, in favour of the minority spin.", "A plasma frequency under 0.2 eV may be mostly the k-mesh's noise.", "In this method it has few carriers, whose number rests on a slight overlap of the bands, so these figures are only rough.", "The remaining notes are on the crystal's structure and ground state.", "Another structure of this formula, one from the Materials Project in space group P6_3mc, lies 48 meV per atom below the crystal.", "The crystal comes out as a metal with its U, which suits insulators: a U favours moments, and an order of charges or orbitals that would open a gap can be missed."]}, "run_times": {"this_property": ["r²SCAN+U+rVV10 single point with band energies, 30 runs (12 atoms, 7×7×7 k-mesh, spin-polarised): from 13 s (bands at 189 k-points) to 35 s (bands at 718 k-points) on 16 vCPUs (AMD EPYC), summing to 13 min.", "BoltzTraP2, band interpolation and Boltzmann transport, 4 runs (12 atoms, 2 bands): from 3 s (77 irreducible k-points) to 11 s (1,313 irreducible k-points) on 4 vCPUs (AMD EPYC), summing to 21 s.", "BoltzTraP2, band interpolation and Boltzmann transport, 2 runs (12 atoms, 2 bands): 40 s (3,588 irreducible k-points) and 9.8 min (10,425 irreducible k-points) on 32 vCPUs (AMD EPYC).", "Together these used 9.1 vCPU-hours."]}}